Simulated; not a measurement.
{"material": "amorphous Hf₄₂Y₂₆Zr₁₉Sc₁₃ oxide", "family": "amorphous high-κ oxides", "design": {"base": "Hf", "second": "Y", "second_percent": 26, "third": "Sc", "third_percent": 13, "fourth": "Zr", "fourth_percent": 19, "nitrogen": 0}, "nominal_atomic_percent": {"Hf": 14.97, "O": 64.35, "Sc": 4.63, "Y": 9.27, "Zr": 6.77}, "method": "The learned potential PET-MAD-S 1.6 cooled 6 melts of about 100 atoms (starting temperature 4300 to 4500 K) at 97 to 280 K/ps, with its pressure corrected to DFT's, to 45% of their starting temperature, and then to 300 K in a few ps. r²SCAN+rVV10 then relaxed each glass's atoms and volume at 0 K. Springs kept the hot anions from pairing. So fast a quench leaves more disorder than a real glass has, and the composition may really crystallise or unmix. VASP then calculated the cells in r²SCAN+rVV10 at one k-point, without spin. A cell counts as relaxed if no force is over 0.15 eV/Å. A learned potential proposes how the ions follow a strain or a field, and directions in which it slides are pinned. That can leave one cell's modulus a fifth too high. The moduli are Voigt's averages, an upper bound. Neighbours are counted within 1.32 times the cation's usual distance to its three nearest anions, and their means are over the cations. The mean bond length averages each kind of bond's median. The formation energy is from the elements' crystals and molecules, whose runs had their own cutoff and k-meshes, with no correction. The electrons' responses are plain r²SCAN's. The spectrum is of independent electrons on a finer mesh, with the empty bands raised by HSE06's shift. Tauc's line is fitted where α is 30,000 to 200,000 per cm, and no gap is given where it ends well below the cells' lowest transitions. The index is at 633 nm, from ε∞ in a finite field, with that spectrum's dispersion.", "check_against_measurements": {"summary": "Against measurements on dense films and bulk glasses of oxides and oxynitrides, this method's mean error, and its root-mean-square error in a change, were: density 1% low and 5% (45 cases); Young's modulus 18% low and 21% (29 cases); index 1% high and 3% (34 cases); dielectric constant κ 3% low and 37% (76 cases); Tauc gap 13% low and 23% (31 cases, and 1 with no value). Over amorphous materials of all sorts, they were 1% high and 2% for 50 bond lengths, and 1% high and 13% for 53 coordination numbers. No formation energy or thermal conductivity was compared.", "properties": {"density": {"bar": "met", "least_change_taken_as_resolved": "12%"}, "Young's modulus": {"bar": "missed, with an error in a change of 21% (23% among films), against a bar of 11% and 64% for predicting no change", "least_change_taken_as_resolved": "26%"}, "refractive index": {"bar": "missed, with an error in a change of 4.1% among films, against a bar of 3.5% and 19% for predicting no change", "least_change_taken_as_resolved": "7%"}, "dielectric constant κ": {"bar": "missed, with an error in a change of 37% (45% among films), against a bar of 15% and 90% for predicting no change", "least_change_taken_as_resolved": "57%"}, "Tauc gap": {"bar": "missed, with an error in a change of 23%, against a bar of 9% and 39% for predicting no change", "least_change_taken_as_resolved": "26%"}, "mean bond length": {"bar": "missed, with an error in a change of 2.7% among films, against a bar of 2% and 22% for predicting no change", "least_change_taken_as_resolved": "4%"}, "mean coordination number": {"bar": "missed, with an error in a change of 13% (15% among films), against a bar of 10% and 69% for predicting no change", "least_change_taken_as_resolved": "17%"}}}, "density_g_per_cm3": {"mean": 7.087, "standard_error": 0.084, "cells": 6}, "youngs_modulus_gpa": {"mean": 147.205, "standard_error": 4.616, "cells": 5}, "refractive_index": {"mean": 2.103, "standard_error": 0.014, "cells": 4}, "static_dielectric_constant": {"mean": 21.474, "standard_error": 0.873, "cells": 4}, "tauc_gap_ev": {"mean": 5.316, "standard_error": 0.056, "cells": 4}, "mean_coordination": {"mean": 6.484, "standard_error": 0.102, "cells": 6}, "mean_bond_length_angstrom": {"mean": 2.17, "standard_error": 0.008, "cells": 6}, "formation_energy_ev_per_atom": {"mean": -3.774, "standard_error": 0.006, "cells": 6}, "reuss_lower_bound_on_youngs_modulus_gpa": 131.464, "neighbours": {"Hf": {"O": {"number": 6.422, "median_distance_angstrom": 2.103}}, "O": {"Hf": {"number": 1.49, "median_distance_angstrom": 2.103}, "Sc": {"number": 0.428, "median_distance_angstrom": 2.114}, "Y": {"number": 0.992, "median_distance_angstrom": 2.321}, "Zr": {"number": 0.683, "median_distance_angstrom": 2.132}}, "Sc": {"O": {"number": 5.929, "median_distance_angstrom": 2.114}}, "Y": {"O": {"number": 6.875, "median_distance_angstrom": 2.321}}, "Zr": {"O": {"number": 6.463, "median_distance_angstrom": 2.132}}}, "spectrum": {"note": "Near and below the gap it includes the defect states that so fast a quench leaves.", "photon_energy_ev": [4.3, 4.8, 5.3, 5.8, 6.3, 6.8, 7.3, 7.8, 8.3], "epsilon_2": [0.0, 0.0, 0.03, 0.358, 1.293, 2.779, 4.178, 5.018, 5.509]}, "notes_on_the_results": {"remarks": ["2 of the 6 melts showed Bragg peaks at first, and ended amorphous only when cooled again, faster.", "Cell 1 gave no elastic constants. They came out unstable, which this method's noise can cause.", "HSE06's highest filled and lowest empty levels at Γ, which may be a defect's, lie 5.22, 4.96, 5.37, 5.11 eV apart in the cells. It puts the six levels on each side of the gap 1.13 eV further apart, on average, than r²SCAN does.", "Tauc's line is fitted to the cells' mean r²SCAN spectrum of independent electrons, raised by that much, where α is 30,000 to 200,000 cm⁻¹. α first reaches 10,000 cm⁻¹ at 5.50 eV and 100,000 cm⁻¹ at 6.10 eV.", "The cells' own indices are 2.064, 2.121, 2.100, 2.125, and those cells' mean density is 7.091 g/cm³."]}, "run_times": ["melt and quench on the learned potential PET-MAD-S 1.6 (with VASP's single points, to correct its pressure), 6 runs (98 to 101 atoms): 6,652 to 18,225 s each on 4 vCPUs (AMD EPYC, Intel Xeon).", "r²SCAN+rVV10 relaxation in VASP, 6 runs (98 to 101 atoms): 299 to 1,102 s each on 16 vCPUs (AMD EPYC, Intel Xeon).", "r²SCAN response to a field in VASP, 4 runs (98 to 101 atoms): 926 to 2,684 s each on 16 vCPUs (AMD EPYC).", "r²SCAN+rVV10 force constants in VASP, 4 runs (98 to 101 atoms): 387 to 1,314 s each on 16 vCPUs (AMD EPYC).", "r²SCAN+rVV10 elastic constants in VASP, with no result: 1,843 s on 16 vCPUs (AMD EPYC).", "HSE06 levels in VASP, 4 runs (98 to 101 atoms): 183 to 433 s each on 16 vCPUs (AMD EPYC, Intel Xeon).", "r²SCAN optical spectrum in VASP, 4 runs (98 to 101 atoms): 534 to 1,201 s each on 16 vCPUs (AMD EPYC, Intel Xeon).", "r²SCAN+rVV10 elastic constants in VASP, 5 runs (98 to 101 atoms): 869 to 1,705 s each on 16 vCPUs (AMD EPYC, Intel Xeon)."]}